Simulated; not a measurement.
{"series": "A molecule breaks one of a surface atom's bonds (the etchant: HF; the proton's relay: none; the surface: Si₀.₅Ge₀.₅(100)-(2×1), with one F on each dimer atom; the site: 5; the atom's end groups: F; the atom's bonds to the solid: 3; the kind of bond: one to the solid)", "what_changes": "the bond", "about": "These values are gathered from the members' own records, and the series may have further members that aren't given here. A pair of members is compared in the methods that have both. The methods disagree on it if two put it in opposite orders, each by more than any stated margin, and it's otherwise too close to tell if one is within that margin. Signs are counted likewise. A percentage is null where the mean size is within the margin. Agreement between methods doesn't show that they're right.", "quantities": [{"quantity": "the barrier from the lowest earlier minimum on the surface to the saddle, in eV", "methods_and_checks": ["Plane-wave PAW DFT on slabs in VASP 6.6.1, with no zero-point terms. A learned potential proposed the structures, r²SCAN+rVV10 converged them, and any other method is a single point on those. Where 17 saddles from the same search were set against experiments, mostly for small molecules on silicon and metals, r²SCAN+rVV10's energy from the gas was off by 0.38 eV on average (70% of their mean size), and too low in 16. Against seven measured activation energies of eliminations from silanes, halodisilanes and germanes in the gas, r²SCAN+rVV10 with zero-point terms was off by 0.18 eV on average (8%), and missed our mark on the changes between like reactions (0.28 eV off, or about 100% of their mean size). On those molecules ωB97M-V (7%) and CCSD(T) (5%) met our marks. The highest step of one atom's removal didn't predict the measured activation energies of eight whole etches of Si and SiO₂, and missed our mark. Three of those, all by halogens or their atoms, had a stage for which no path to a stable product was found, and the other five were off by 0.8 eV on average (about 80%). These checks, and any counts of repeated searches, are from calculations in our DFT code, another code. The quickest 26 of 28 steps that were searched afresh in both codes had the same sort of outcome, though in one a search found only a part of the path. Their r²SCAN+rVV10 barriers and other energies differed by a mean 0.018 eV (under 2%), and by at most 0.05 eV but for two reaction energies (0.13 and 0.28 eV), whose searches probably found different products. The other 2 weren't compared. RPBE has no dispersion term, so can put a state that dispersion binds, as it does a large adsorbed molecule, far too high. The methods' agreement is therefore also counted without it. A value “on a cluster” is a hybrid's on the slab, corrected to the named method on a cluster that is cut from it, and so isn't independent of that hybrid's."], "members": [{"member": "to *Ge (a back bond)", "note": "Its own record lists a doubt.", "r²SCAN+rVV10": 1.73, "HSE06-D3(BJ)": 1.91, "rev-vdW-DF2": 1.67, "RPBE": 1.76, "ωB97M-V on a cluster": 1.96}, {"member": "to *Si (a back bond)", "note": "Its own record lists a doubt.", "r²SCAN+rVV10": 1.83, "HSE06-D3(BJ)": 1.97, "rev-vdW-DF2": 1.74, "RPBE": 1.76, "ωB97M-V on a cluster": 2.06}, {"member": "to *SiF (a dimer bond)", "note": "Its own record lists a doubt.", "r²SCAN+rVV10": 1.69, "HSE06-D3(BJ)": 1.72, "rev-vdW-DF2": 1.55, "RPBE": 1.57, "ωB97M-V on a cluster": 1.79}], "agreement": {"margin": 0.03, "all methods but RPBE and ωB97M-V on a cluster": {"on_each_member's_sign": {"agree": 3, "disagree": 0}, "on_each_pair's_order": {"agree": 3, "disagree": 0}}, "all methods": {"on_each_member's_sign": {"agree": 3, "disagree": 0}, "on_each_pair's_order": {"agree": 2, "disagree": 0, "too_close_to_tell": 1}}, "HSE06-D3(BJ) against r²SCAN+rVV10": {"on_each_member's_sign": {"agree": 3, "disagree": 0}, "on_each_pair's_order": {"agree": 3, "disagree": 0}, "mean_difference": 0.117, "mean_absolute_difference_as_percent_of_the_mean_size": 6.7, "mean_absolute_difference_in_changes_between_members_as_percent_of_their_mean_size": 107.1}, "rev-vdW-DF2 against r²SCAN+rVV10": {"on_each_member's_sign": {"agree": 3, "disagree": 0}, "on_each_pair's_order": {"agree": 3, "disagree": 0}, "mean_difference": -0.0967, "mean_absolute_difference_as_percent_of_the_mean_size": 5.5, "mean_absolute_difference_in_changes_between_members_as_percent_of_their_mean_size": 57.1}, "RPBE against r²SCAN+rVV10": {"on_each_member's_sign": {"agree": 3, "disagree": 0}, "on_each_pair's_order": {"agree": 2, "disagree": 0, "too_close_to_tell": 1}, "mean_difference": -0.0533, "mean_absolute_difference_as_percent_of_the_mean_size": 4.2, "mean_absolute_difference_in_changes_between_members_as_percent_of_their_mean_size": 107.1}, "ωB97M-V on a cluster against r²SCAN+rVV10": {"on_each_member's_sign": {"agree": 3, "disagree": 0}, "on_each_pair's_order": {"agree": 3, "disagree": 0}, "mean_difference": 0.187, "mean_absolute_difference_as_percent_of_the_mean_size": 10.7, "mean_absolute_difference_in_changes_between_members_as_percent_of_their_mean_size": 92.9}}}, {"quantity": "the largest rise on the whole way from the reactants to the products, any desorption included, in eV", "methods_and_checks": ["Plane-wave PAW DFT on slabs in VASP 6.6.1, with no zero-point terms. A learned potential proposed the structures, r²SCAN+rVV10 converged them, and any other method is a single point on those. Where 17 saddles from the same search were set against experiments, mostly for small molecules on silicon and metals, r²SCAN+rVV10's energy from the gas was off by 0.38 eV on average (70% of their mean size), and too low in 16. Against seven measured activation energies of eliminations from silanes, halodisilanes and germanes in the gas, r²SCAN+rVV10 with zero-point terms was off by 0.18 eV on average (8%), and missed our mark on the changes between like reactions (0.28 eV off, or about 100% of their mean size). On those molecules ωB97M-V (7%) and CCSD(T) (5%) met our marks. The highest step of one atom's removal didn't predict the measured activation energies of eight whole etches of Si and SiO₂, and missed our mark. Three of those, all by halogens or their atoms, had a stage for which no path to a stable product was found, and the other five were off by 0.8 eV on average (about 80%). These checks, and any counts of repeated searches, are from calculations in our DFT code, another code. The quickest 26 of 28 steps that were searched afresh in both codes had the same sort of outcome, though in one a search found only a part of the path. Their r²SCAN+rVV10 barriers and other energies differed by a mean 0.018 eV (under 2%), and by at most 0.05 eV but for two reaction energies (0.13 and 0.28 eV), whose searches probably found different products. The other 2 weren't compared. RPBE has no dispersion term, so can put a state that dispersion binds, as it does a large adsorbed molecule, far too high. The methods' agreement is therefore also counted without it. A value “on a cluster” is a hybrid's on the slab, corrected to the named method on a cluster that is cut from it, and so isn't independent of that hybrid's."], "members": [{"member": "to *Ge (a back bond)", "note": "Its own record lists a doubt.", "r²SCAN+rVV10": 1.73, "HSE06-D3(BJ)": 1.91, "rev-vdW-DF2": 1.67, "RPBE": 1.76, "ωB97M-V on a cluster": 1.96}, {"member": "to *Si (a back bond)", "note": "Its own record lists a doubt.", "r²SCAN+rVV10": 1.83, "HSE06-D3(BJ)": 1.97, "rev-vdW-DF2": 1.74, "RPBE": 1.76, "ωB97M-V on a cluster": 2.06}, {"member": "to *SiF (a dimer bond)", "note": "Its own record lists a doubt.", "r²SCAN+rVV10": 1.69, "HSE06-D3(BJ)": 1.72, "rev-vdW-DF2": 1.55, "RPBE": 1.57, "ωB97M-V on a cluster": 1.79}], "agreement": {"margin": 0.03, "all methods but RPBE and ωB97M-V on a cluster": {"on_each_member's_sign": {"agree": 3, "disagree": 0}, "on_each_pair's_order": {"agree": 3, "disagree": 0}}, "all methods": {"on_each_member's_sign": {"agree": 3, "disagree": 0}, "on_each_pair's_order": {"agree": 2, "disagree": 0, "too_close_to_tell": 1}}, "HSE06-D3(BJ) against r²SCAN+rVV10": {"on_each_member's_sign": {"agree": 3, "disagree": 0}, "on_each_pair's_order": {"agree": 3, "disagree": 0}, "mean_difference": 0.117, "mean_absolute_difference_as_percent_of_the_mean_size": 6.7, "mean_absolute_difference_in_changes_between_members_as_percent_of_their_mean_size": 107.1}, "rev-vdW-DF2 against r²SCAN+rVV10": {"on_each_member's_sign": {"agree": 3, "disagree": 0}, "on_each_pair's_order": {"agree": 3, "disagree": 0}, "mean_difference": -0.0967, "mean_absolute_difference_as_percent_of_the_mean_size": 5.5, "mean_absolute_difference_in_changes_between_members_as_percent_of_their_mean_size": 57.1}, "RPBE against r²SCAN+rVV10": {"on_each_member's_sign": {"agree": 3, "disagree": 0}, "on_each_pair's_order": {"agree": 2, "disagree": 0, "too_close_to_tell": 1}, "mean_difference": -0.0533, "mean_absolute_difference_as_percent_of_the_mean_size": 4.2, "mean_absolute_difference_in_changes_between_members_as_percent_of_their_mean_size": 107.1}, "ωB97M-V on a cluster against r²SCAN+rVV10": {"on_each_member's_sign": {"agree": 3, "disagree": 0}, "on_each_pair's_order": {"agree": 3, "disagree": 0}, "mean_difference": 0.187, "mean_absolute_difference_as_percent_of_the_mean_size": 10.7, "mean_absolute_difference_in_changes_between_members_as_percent_of_their_mean_size": 92.9}}}, {"quantity": "the saddle's energy from the gas, in eV", "methods_and_checks": ["Plane-wave PAW DFT on slabs in VASP 6.6.1, with no zero-point terms. A learned potential proposed the structures, r²SCAN+rVV10 converged them, and any other method is a single point on those. Where 17 saddles from the same search were set against experiments, mostly for small molecules on silicon and metals, r²SCAN+rVV10's energy from the gas was off by 0.38 eV on average (70% of their mean size), and too low in 16. Against seven measured activation energies of eliminations from silanes, halodisilanes and germanes in the gas, r²SCAN+rVV10 with zero-point terms was off by 0.18 eV on average (8%), and missed our mark on the changes between like reactions (0.28 eV off, or about 100% of their mean size). On those molecules ωB97M-V (7%) and CCSD(T) (5%) met our marks. The highest step of one atom's removal didn't predict the measured activation energies of eight whole etches of Si and SiO₂, and missed our mark. Three of those, all by halogens or their atoms, had a stage for which no path to a stable product was found, and the other five were off by 0.8 eV on average (about 80%). These checks, and any counts of repeated searches, are from calculations in our DFT code, another code. The quickest 26 of 28 steps that were searched afresh in both codes had the same sort of outcome, though in one a search found only a part of the path. Their r²SCAN+rVV10 barriers and other energies differed by a mean 0.018 eV (under 2%), and by at most 0.05 eV but for two reaction energies (0.13 and 0.28 eV), whose searches probably found different products. The other 2 weren't compared. RPBE has no dispersion term, so can put a state that dispersion binds, as it does a large adsorbed molecule, far too high. The methods' agreement is therefore also counted without it. A value “on a cluster” is a hybrid's on the slab, corrected to the named method on a cluster that is cut from it, and so isn't independent of that hybrid's."], "members": [{"member": "to *Ge (a back bond)", "note": "Its own record lists a doubt.", "r²SCAN+rVV10": 1.17, "HSE06-D3(BJ)": 1.45, "rev-vdW-DF2": 1.19, "RPBE": 1.63, "ωB97M-V on a cluster": 1.47}, {"member": "to *Si (a back bond)", "note": "Its own record lists a doubt.", "r²SCAN+rVV10": 1.23, "HSE06-D3(BJ)": 1.5, "rev-vdW-DF2": 1.23, "RPBE": 1.63, "ωB97M-V on a cluster": 1.55}, {"member": "to *SiF (a dimer bond)", "note": "Its own record lists a doubt.", "r²SCAN+rVV10": 1.09, "HSE06-D3(BJ)": 1.25, "rev-vdW-DF2": 1.04, "RPBE": 1.45, "ωB97M-V on a cluster": 1.3}], "agreement": {"margin": 0.03, "all methods but RPBE and ωB97M-V on a cluster": {"on_each_member's_sign": {"agree": 3, "disagree": 0}, "on_each_pair's_order": {"agree": 3, "disagree": 0}}, "all methods": {"on_each_member's_sign": {"agree": 3, "disagree": 0}, "on_each_pair's_order": {"agree": 2, "disagree": 0, "too_close_to_tell": 1}}, "HSE06-D3(BJ) against r²SCAN+rVV10": {"on_each_member's_sign": {"agree": 3, "disagree": 0}, "on_each_pair's_order": {"agree": 3, "disagree": 0}, "mean_difference": 0.237, "mean_absolute_difference_as_percent_of_the_mean_size": 20.3, "mean_absolute_difference_in_changes_between_members_as_percent_of_their_mean_size": 85.7}, "rev-vdW-DF2 against r²SCAN+rVV10": {"on_each_member's_sign": {"agree": 3, "disagree": 0}, "on_each_pair's_order": {"agree": 3, "disagree": 0}, "mean_difference": -0.01, "mean_absolute_difference_as_percent_of_the_mean_size": 2.0, "mean_absolute_difference_in_changes_between_members_as_percent_of_their_mean_size": 50.0}, "RPBE against r²SCAN+rVV10": {"on_each_member's_sign": {"agree": 3, "disagree": 0}, "on_each_pair's_order": {"agree": 2, "disagree": 0, "too_close_to_tell": 1}, "mean_difference": 0.407, "mean_absolute_difference_as_percent_of_the_mean_size": 35.0, "mean_absolute_difference_in_changes_between_members_as_percent_of_their_mean_size": 71.4}, "ωB97M-V on a cluster against r²SCAN+rVV10": {"on_each_member's_sign": {"agree": 3, "disagree": 0}, "on_each_pair's_order": {"agree": 3, "disagree": 0}, "mean_difference": 0.277, "mean_absolute_difference_as_percent_of_the_mean_size": 23.8, "mean_absolute_difference_in_changes_between_members_as_percent_of_their_mean_size": 78.6}}}, {"quantity": "the adsorption energy, in eV", "methods_and_checks": ["Plane-wave PAW DFT on slabs in VASP 6.6.1, with no zero-point terms. A learned potential proposed the structures, r²SCAN+rVV10 converged them, and any other method is a single point on those. Where 17 saddles from the same search were set against experiments, mostly for small molecules on silicon and metals, r²SCAN+rVV10's energy from the gas was off by 0.38 eV on average (70% of their mean size), and too low in 16. Against seven measured activation energies of eliminations from silanes, halodisilanes and germanes in the gas, r²SCAN+rVV10 with zero-point terms was off by 0.18 eV on average (8%), and missed our mark on the changes between like reactions (0.28 eV off, or about 100% of their mean size). On those molecules ωB97M-V (7%) and CCSD(T) (5%) met our marks. The highest step of one atom's removal didn't predict the measured activation energies of eight whole etches of Si and SiO₂, and missed our mark. Three of those, all by halogens or their atoms, had a stage for which no path to a stable product was found, and the other five were off by 0.8 eV on average (about 80%). These checks, and any counts of repeated searches, are from calculations in our DFT code, another code. The quickest 26 of 28 steps that were searched afresh in both codes had the same sort of outcome, though in one a search found only a part of the path. Their r²SCAN+rVV10 barriers and other energies differed by a mean 0.018 eV (under 2%), and by at most 0.05 eV but for two reaction energies (0.13 and 0.28 eV), whose searches probably found different products. The other 2 weren't compared. RPBE has no dispersion term, so can put a state that dispersion binds, as it does a large adsorbed molecule, far too high. The methods' agreement is therefore also counted without it. A value “on a cluster” is a hybrid's on the slab, corrected to the named method on a cluster that is cut from it, and so isn't independent of that hybrid's."], "members": [{"member": "to *Ge (a back bond)", "note": "Its own record lists a doubt.", "r²SCAN+rVV10": -0.56, "HSE06-D3(BJ)": -0.46, "rev-vdW-DF2": -0.48, "RPBE": -0.13, "ωB97M-V on a cluster": -0.49}, {"member": "to *Si (a back bond)", "note": "Its own record lists a doubt.", "r²SCAN+rVV10": -0.6, "HSE06-D3(BJ)": -0.47, "rev-vdW-DF2": -0.52, "RPBE": -0.13, "ωB97M-V on a cluster": -0.51}, {"member": "to *SiF (a dimer bond)", "note": "Its own record lists a doubt.", "r²SCAN+rVV10": -0.6, "HSE06-D3(BJ)": -0.47, "rev-vdW-DF2": -0.51, "RPBE": -0.12, "ωB97M-V on a cluster": -0.49}], "agreement": {"margin": 0.03, "all methods but RPBE and ωB97M-V on a cluster": {"on_each_member's_sign": {"agree": 3, "disagree": 0}, "on_each_pair's_order": {"agree": 0, "disagree": 0, "too_close_to_tell": 3}}, "all methods": {"on_each_member's_sign": {"agree": 3, "disagree": 0}, "on_each_pair's_order": {"agree": 0, "disagree": 0, "too_close_to_tell": 3}}, "HSE06-D3(BJ) against r²SCAN+rVV10": {"on_each_member's_sign": {"agree": 3, "disagree": 0}, "on_each_pair's_order": {"agree": 0, "disagree": 0, "too_close_to_tell": 3}, "mean_difference": 0.12, "mean_absolute_difference_as_percent_of_the_mean_size": 20.5, "mean_absolute_difference_in_changes_between_members_as_percent_of_their_mean_size": null}, "rev-vdW-DF2 against r²SCAN+rVV10": {"on_each_member's_sign": {"agree": 3, "disagree": 0}, "on_each_pair's_order": {"agree": 1, "disagree": 0, "too_close_to_tell": 2}, "mean_difference": 0.0833, "mean_absolute_difference_as_percent_of_the_mean_size": 14.2, "mean_absolute_difference_in_changes_between_members_as_percent_of_their_mean_size": null}, "RPBE against r²SCAN+rVV10": {"on_each_member's_sign": {"agree": 3, "disagree": 0}, "on_each_pair's_order": {"agree": 0, "disagree": 0, "too_close_to_tell": 3}, "mean_difference": 0.46, "mean_absolute_difference_as_percent_of_the_mean_size": 78.4, "mean_absolute_difference_in_changes_between_members_as_percent_of_their_mean_size": null}, "ωB97M-V on a cluster against r²SCAN+rVV10": {"on_each_member's_sign": {"agree": 3, "disagree": 0}, "on_each_pair's_order": {"agree": 0, "disagree": 0, "too_close_to_tell": 3}, "mean_difference": 0.09, "mean_absolute_difference_as_percent_of_the_mean_size": 15.3, "mean_absolute_difference_in_changes_between_members_as_percent_of_their_mean_size": null}}}, {"quantity": "the reaction energy, in eV", "methods_and_checks": ["Plane-wave PAW DFT on slabs in VASP 6.6.1, with no zero-point terms. A learned potential proposed the structures, r²SCAN+rVV10 converged them, and any other method is a single point on those. Where 17 saddles from the same search were set against experiments, mostly for small molecules on silicon and metals, r²SCAN+rVV10's energy from the gas was off by 0.38 eV on average (70% of their mean size), and too low in 16. Against seven measured activation energies of eliminations from silanes, halodisilanes and germanes in the gas, r²SCAN+rVV10 with zero-point terms was off by 0.18 eV on average (8%), and missed our mark on the changes between like reactions (0.28 eV off, or about 100% of their mean size). On those molecules ωB97M-V (7%) and CCSD(T) (5%) met our marks. The highest step of one atom's removal didn't predict the measured activation energies of eight whole etches of Si and SiO₂, and missed our mark. Three of those, all by halogens or their atoms, had a stage for which no path to a stable product was found, and the other five were off by 0.8 eV on average (about 80%). These checks, and any counts of repeated searches, are from calculations in our DFT code, another code. The quickest 26 of 28 steps that were searched afresh in both codes had the same sort of outcome, though in one a search found only a part of the path. Their r²SCAN+rVV10 barriers and other energies differed by a mean 0.018 eV (under 2%), and by at most 0.05 eV but for two reaction energies (0.13 and 0.28 eV), whose searches probably found different products. The other 2 weren't compared. RPBE has no dispersion term, so can put a state that dispersion binds, as it does a large adsorbed molecule, far too high. The methods' agreement is therefore also counted without it. A value “on a cluster” is a hybrid's on the slab, corrected to the named method on a cluster that is cut from it, and so isn't independent of that hybrid's."], "members": [{"member": "to *Ge (a back bond)", "note": "Its own record lists a doubt.", "r²SCAN+rVV10": 0.19, "HSE06-D3(BJ)": 0.44, "rev-vdW-DF2": 0.31, "RPBE": 0.7, "ωB97M-V on a cluster": 0.31}, {"member": "to *Si (a back bond)", "note": "Its own record lists a doubt.", "r²SCAN+rVV10": -0.05, "HSE06-D3(BJ)": 0.21, "rev-vdW-DF2": 0.03, "RPBE": 0.4, "ωB97M-V on a cluster": 0.06}, {"member": "to *SiF (a dimer bond)", "note": "Its own record lists a doubt.", "r²SCAN+rVV10": -0.89, "HSE06-D3(BJ)": -0.63, "rev-vdW-DF2": -0.72, "RPBE": -0.22, "ωB97M-V on a cluster": -0.82}], "agreement": {"margin": 0.03, "all methods but RPBE and ωB97M-V on a cluster": {"on_each_member's_sign": {"agree": 2, "disagree": 1}, "on_each_pair's_order": {"agree": 3, "disagree": 0}}, "all methods": {"on_each_member's_sign": {"agree": 2, "disagree": 1}, "on_each_pair's_order": {"agree": 3, "disagree": 0}}, "HSE06-D3(BJ) against r²SCAN+rVV10": {"on_each_member's_sign": {"agree": 2, "disagree": 1}, "on_each_pair's_order": {"agree": 3, "disagree": 0}, "mean_difference": 0.257, "mean_absolute_difference_as_percent_of_the_mean_size": 68.1, "mean_absolute_difference_in_changes_between_members_as_percent_of_their_mean_size": 0.9}, "rev-vdW-DF2 against r²SCAN+rVV10": {"on_each_member's_sign": {"agree": 2, "disagree": 0, "too_close_to_tell": 1}, "on_each_pair's_order": {"agree": 3, "disagree": 0}, "mean_difference": 0.123, "mean_absolute_difference_as_percent_of_the_mean_size": 32.7, "mean_absolute_difference_in_changes_between_members_as_percent_of_their_mean_size": 8.3}, "RPBE against r²SCAN+rVV10": {"on_each_member's_sign": {"agree": 2, "disagree": 1}, "on_each_pair's_order": {"agree": 3, "disagree": 0}, "mean_difference": 0.543, "mean_absolute_difference_as_percent_of_the_mean_size": 144.2, "mean_absolute_difference_in_changes_between_members_as_percent_of_their_mean_size": 20.4}, "ωB97M-V on a cluster against r²SCAN+rVV10": {"on_each_member's_sign": {"agree": 2, "disagree": 1}, "on_each_pair's_order": {"agree": 3, "disagree": 0}, "mean_difference": 0.1, "mean_absolute_difference_as_percent_of_the_mean_size": 26.5, "mean_absolute_difference_in_changes_between_members_as_percent_of_their_mean_size": 4.6}}}]}